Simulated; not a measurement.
{"formula": "PuO(CO3)", "space_group": "P6_3/mmc", "property": "magnetic ground state among collinear orders", "method": {"name": "r²SCAN", "program": "dft", "known_error": "On compounds of Ce, Yb and the actinides in our tests, it told rightly whether a magnet has a net moment or is an antiferromagnet in 29 of 41, and gave moments to 30 of 43 that have no magnetic order."}, "notes": ["The moments are spins alone, and a site's is that within a sphere whose radius is about 0.4 of its atom's shortest bond.", "The values with spin–orbit coupling rest on a further run, with no atom moved and the spins started along c. All the others leave it out. A small change in an actinide's spin doesn't show that the coupling matters little.", "A partly filled 5f shell has several states in r²SCAN, and a calculation can end in one that is up to 0.1 eV per atom above the lowest, with another gap and another ranking of the magnetic orders.", "The moments on plutonium are the spins alone, without the orbital moment, which opposes the spin and is usually as large or larger. The real moments on plutonium, and their order, may be quite different, or they may vanish.", "r²SCAN puts the filled 5f levels of plutonium too high and the empty ones too low, so the real gap may be much wider than r²SCAN's, as it was by 1.5 to 2 eV in our tests of three dioxides.", "With spin–orbit coupling a gap in r²SCAN is usually too narrow, so it needn't be nearer the real one than the gap without."], "caution": "Some of these results are doubtful; see the notes after them.", "values": {"magnetic_order": "antiferromagnetic", "kind_of_order_is_decided_in_this_method": true, "net_moment_μB_per_formula_unit": 0.0, "site_moments_μB": {"Pu": [3.45, -3.45]}, "with_spin_orbit": {"sizes_of_spin_moments_μB": {"Pu": 3.29}}, "without_it_on_the_same_k_points": {"sizes_of_spin_moments_μB": {"Pu": 3.45}}, "list_of_orders_from_another_structure_or_filling": [{"order": "the ground state's order (spins opposed in all of the Pu–Pu pairs at 4.09 Å and 2/3 at 5.01 Å)", "energy_meV_per_magnetic_atom": -106}, {"order": "spins opposed in none of the Pu–Pu pairs at 4.09 Å and 2/3 at 5.01 Å", "energy_meV_per_magnetic_atom": -22}, {"order": "parallel spins", "energy_meV_per_magnetic_atom": 0}, {"order": "spins opposed in half of the Pu–Pu pairs at 4.09 Å and none at 5.01 Å", "energy_meV_per_magnetic_atom": 31}]}, "structure": {"cell": {"a": 4.999, "c": 8.258}, "sites": [["Pu", "2b", 0, 0, 0.25], ["C", "2c", "1/3", "2/3", 0.25], ["O", "2a", 0, 0, 0], ["O", "6h", 0.4812, 0.9624, 0.25]], "relaxed_in": "r²SCAN", "starting_structure": "a calculated one from the Alexandria database"}, "ground_state": {"method": "r²SCAN", "program": "dft", "energy_above_hull_meV_per_atom": 42}, "notes_on_the_results": {"notes": ["By their coarse meshes of k-points, the list's energies can be several meV off.", "Spins are opposed in all of the Pu–Pu pairs at 4.13 Å and in 2/3 at 5.00 Å. The spins form alternating (102) layers, 3.0 Å apart. The pairs that O bridges at over 140° are Pu–O–Pu at 4.13 Å (180°), all opposed; and Pu–O–Pu at 5.00 Å (173°), 2/3 opposed.", "This is the lowest state found from six collinear starts. The list's distances and energies, per Pu, are from rougher runs with fewer k-points, on the structure to which parallel spins first relaxed. With the two compared states relaxed and with the full k-points, this state lies 5.4 meV per Pu below parallel spins. The list leaves out further states, from +31 up. In the list, the state at 0 is a metal.", "Parallel spins gain 106 meV per Pu by a distortion that changes the crystal's symmetry, to which an opposed order led, and the comparison allows for that. Much of that gain may come from another filling of the f orbitals, and not from the atoms' moves.", "In its magnetic order, a distortion strains the crystal by up to 0.7% and shifts atoms by up to 0.02 Å, which is averaged out in the structure that is given. Before that averaging, Pu has 8 O (2 at 2.06 and 6 at 2.49 to 2.52 Å).", "The list is from before parallel spins gained 106 meV per Pu, so its differences hold much of that gain, and aren't couplings of the spins."]}}